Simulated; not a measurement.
{"material": "monolayer GaS on Zr(10-10)", "family": "contacts to monolayer semiconductors", "design": {"channel": "GaS", "contact": "Zr", "face": "(10-10)"}, "system": "monolayer GaS on Zr(10-10)", "channel": "GaS", "contact": "Zr", "contact_structure": "hcp", "contact_face": "(10-10)", "method": "One unstrained sheet on a slab of the contact, relaxed in r²SCAN+rVV10 by our DFT code, with 0.1 eV of Gaussian smearing, from a structure that the learned potential PET-MAD had chosen and relaxed. The free sheet's HSE06 band edges, with spin–orbit shifts from r²SCAN in VASP, are placed by the electrostatic potential at the sheet's innermost atoms. The values are the cells' weighted mean.", "check_against_measurements": {"summary": "Against published spectra of 18 monolayers on clean conductors (such as those of Bruix et al.), hole barriers were 0.20 eV off (root mean square, and 0.64 at worst), and the change from one channel to another 0.13 eV off, while three monolayer transistors' electron barriers (Xing et al. and Liu et al.) were 0.16 to 0.63 eV under the calculated ones. The change from one contact to another is much less sure: in those spectra it was 0.23 eV off, no better than predicting no change (0.20), and in devices, mostly of thicker flakes that were calculated as one sheet, it was 0.34 eV off against 0.42, a gain that rests on one laboratory's series, with only 5 of 14 large calculated changes measured at half their size or more. One more measured contact gave no result, as its relaxation didn't settle. A later comparison, with one spectrum each of MoSSe, WSSe, PtTe₂, phosphorene, arsenene and PbI₂ (such as that of Sakano et al.), was worse: their hole barriers were 0.38 eV off (0.73 for phosphorene), and a change of channel 0.41 eV, against 0.73 for predicting none. Beyond those, only the dichalcogenides of Mo and W, PtSe₂, InSe and GaSe were compared. The other properties, the metallic compounds and most of the other contacts weren't.", "properties": {"electron barrier": {"bar": "missed, with an error of 0.23 eV in a change of contact in spectra, against 0.20 for predicting no change, though it met the bar in devices and, over all the spectra, for a change of channel", "least_change_taken_as_resolved": "0.45 eV"}, "hole barrier": {"bar": "missed, with an error of 0.23 eV in a change of contact in spectra, against 0.20 for predicting no change, though it met the bar in devices and, over all the spectra, for a change of channel", "least_change_taken_as_resolved": "0.45 eV"}}, "failed": {"a barrier's change between two contacts, against spectra": "an error in a change of 0.23 eV, against a bar of 0.40 and 0.20 for predicting no change, though it beat that against devices"}}, "limits": "This is an ideal, clean and static contact to an undoped sheet, unlike a metal that is evaporated straight onto one. The free sheet's edges are moved rigidly, which leaves out the contact's screening of the gap and the mixing of their states. Barriers read from transistors can be far lower. Only pure Fe, Co and Ni have spin, and no charge density wave is looked for, though a contact's free top layer can relax into one. The sheet can shift one thin slab's work function by up to about 0.3 eV.", "caution": "Some of these results are doubtful; see the notes after them.", "definitions": "The electron barrier is the sheet's conduction edge less the Fermi level, and the hole barrier the Fermi level less its valence edge. The spacing is between the two facing planes of atoms. The work of separation parts the two without letting either relax.", "free_sheet": {"structure": "GaSe type", "lattice_A": [3.576, 3.576], "ionisation_energy_eV": 6.808, "electron_affinity_eV": 3.534}, "values": {"electron_barrier_eV": 1.664, "hole_barrier_eV": 1.61, "work_function_of_slab_underside_eV": 3.714, "vacuum_level_change_on_adding_sheet_eV": 1.51, "rigid_work_of_separation_J_per_m2": 6.662, "spacing_between_outer_planes_A": 1.131}, "cells": [{"contact_thickness": "6 planes", "contact_strains": [0.0125, -0.0124], "area_A2": 132.89, "weight": 0.5, "values": {"electron_barrier_eV": 1.651, "hole_barrier_eV": 1.623, "work_function_of_slab_underside_eV": 3.666, "vacuum_level_change_on_adding_sheet_eV": 1.545, "rigid_work_of_separation_J_per_m2": 6.695, "spacing_between_outer_planes_A": 1.112}, "largest_force_eV_per_A": 0.035, "structure_from_learned_potential": {"cell_A": [[-10.728, 0.0, 0.0], [3.576, -12.387, 0.0], [0.0, 0.0, 27.802]], "symbols": ["Ga", "Ga", "S", "S", "Ga", "Ga", "S", "S", "Ga", "Ga", "S", "S", "Ga", "Ga", "S", "S", "Ga", "Ga", "S", "S", "Ga", "Ga", "S", "S", "Ga", "Ga", "S", "S", "Ga", "Ga", "S", "S", "Ga", "Ga", "S", "S", "Ga", "Ga", "S", "S", "Ga", "Ga", "S", "S", "Ga", "Ga", "S", "S", "Zr", "Zr", "Zr", "Zr", "Zr", "Zr", "Zr", "Zr", "Zr", "Zr", "Zr", "Zr", "Zr", "Zr", "Zr", "Zr", "Zr", "Zr", "Zr", "Zr", "Zr", "Zr", "Zr", "Zr", "Zr", "Zr", "Zr", "Zr", "Zr", "Zr", "Zr", "Zr", "Zr", "Zr", "Zr", "Zr", "Zr", "Zr", "Zr", "Zr", "Zr", "Zr", "Zr", "Zr", "Zr", "Zr", "Zr", "Zr"], "positions_A": [[-14.619, -8.922, 19.424], [-15.005, -8.401, 16.999], [-14.718, -6.948, 20.614], [-14.027, -6.438, 15.97], [-16.553, -6.182, 19.392], [-17.179, -7.09, 17.164], [-16.472, -3.985, 20.252], [-15.687, -3.308, 15.885], [-18.138, -2.899, 19.095], [-17.852, -2.877, 16.661], [-18.292, -0.81, 20.122], [-17.849, -0.65, 15.52], [-11.103, -9.073, 19.753], [-10.966, -8.762, 17.339], [-10.987, -6.938, 20.691], [-11.258, -7.146, 14.236], [-12.817, -5.95, 19.587], [-11.968, -6.286, 17.26], [-12.788, -3.806, 20.596], [-12.458, -3.822, 14.309], [-14.601, -2.79, 19.547], [-13.87, -2.72, 17.226], [-14.78, -0.762, 20.7], [-14.557, 0.127, 15.354], [-16.395, 0.318, 19.453], [-16.278, 0.645, 16.951], [-16.582, 2.288, 20.641], [-16.609, 2.801, 16.013], [-7.716, -9.112, 19.466], [-8.319, -9.312, 17.021], [-7.577, -7.071, 20.627], [-6.487, -5.739, 14.338], [-9.251, -6.17, 19.233], [-9.231, -6.848, 16.71], [-9.178, -3.959, 20.084], [-8.892, -4.083, 15.78], [-11.08, -2.974, 19.139], [-11.701, -3.852, 16.935], [-11.021, -0.798, 20.043], [-10.774, -1.237, 15.834], [-13.04, 0.257, 19.506], [-13.112, 0.994, 17.135], [-12.892, 2.195, 20.802], [-12.143, 2.439, 13.34], [-9.286, 0.345, 19.025], [-9.146, 0.229, 16.56], [-9.305, 2.27, 20.248], [-9.134, 1.893, 14.914], [-5.121, -1.754, 13.832], [-0.162, 0.241, 13.852], [-4.07, -4.849, 13.949], [0.654, -2.958, 13.887], [-2.955, -7.869, 13.832], [1.716, -5.962, 13.945], [-2.307, -11.02, 13.838], [3.742, -8.365, 14.822], [0.483, -11.868, 12.807], [-5.029, -10.173, 12.434], [-2.145, -2.191, 12.418], [-7.859, -0.845, 12.496], [-1.126, -5.465, 12.412], [-6.925, -3.943, 12.427], [-0.047, -8.889, 12.516], [-5.864, -7.127, 12.325], [-5.364, 0.0, 10.948], [3.129, -10.839, 10.948], [-4.47, -3.097, 10.948], [0.447, -1.548, 10.948], [-3.576, -6.194, 10.948], [1.341, -4.645, 10.948], [-2.682, -9.29, 10.948], [2.235, -7.742, 10.948], [0.224, -10.065, 9.662], [-5.587, -8.516, 9.662], [-2.458, -0.774, 9.662], [-4.693, -11.613, 9.662], [-1.564, -3.871, 9.662], [-7.375, -2.323, 9.662], [-0.67, -6.968, 9.662], [-6.481, -5.42, 9.662], [-2.235, -10.839, 8.105], [2.682, -9.29, 8.105], [-4.917, -1.548, 8.105], [0.0, 0.0, 8.105], [-4.023, -4.645, 8.105], [0.894, -3.097, 8.105], [-3.129, -7.742, 8.105], [1.788, -6.194, 8.105], [-0.224, -8.516, 7.0], [-6.034, -6.968, 7.0], [0.67, -11.613, 7.0], [-5.14, -10.065, 7.0], [-2.011, -2.323, 7.0], [-7.822, -0.774, 7.0], [-1.118, -5.42, 7.0], [-6.928, -3.871, 7.0]]}, "structure_after_dft": {"cell_A": [[-10.728, 0.0, 0.0], [3.576, -12.387, 0.0], [0.0, 0.0, 27.802]], "symbols": ["Ga", "Ga", "S", "S", "Ga", "Ga", "S", "S", "Ga", "Ga", "S", "S", "Ga", "Ga", "S", "S", "Ga", "Ga", "S", "S", "Ga", "Ga", "S", "S", "Ga", "Ga", "S", "S", "Ga", "Ga", "S", "S", "Ga", "Ga", "S", "S", "Ga", "Ga", "S", "S", "Ga", "Ga", "S", "S", "Ga", "Ga", "S", "S", "Zr", "Zr", "Zr", "Zr", "Zr", "Zr", "Zr", "Zr", "Zr", "Zr", "Zr", "Zr", "Zr", "Zr", "Zr", "Zr", "Zr", "Zr", "Zr", "Zr", "Zr", "Zr", "Zr", "Zr", "Zr", "Zr", "Zr", "Zr", "Zr", "Zr", "Zr", "Zr", "Zr", "Zr", "Zr", "Zr", "Zr", "Zr", "Zr", "Zr", "Zr", "Zr", "Zr", "Zr", "Zr", "Zr", "Zr", "Zr"], "positions_A": [[-14.707, -9.128, 19.15], [-15.177, -8.452, 16.743], [-14.605, -7.236, 20.51], [-14.1, -6.327, 16.057], [-16.442, -6.284, 19.455], [-17.205, -6.881, 17.177], [-16.415, -4.192, 20.454], [-15.619, -3.141, 15.874], [-18.057, -3.19, 19.172], [-17.843, -3.024, 16.71], [-18.167, -1.07, 20.113], [-17.97, -0.869, 15.41], [-11.064, -9.363, 19.569], [-10.921, -8.786, 17.227], [-10.862, -7.295, 20.619], [-11.3, -7.058, 14.292], [-12.682, -6.242, 19.586], [-12.006, -6.413, 17.217], [-12.651, -4.154, 20.69], [-12.401, -3.753, 14.281], [-14.493, -3.307, 19.493], [-13.686, -3.361, 17.194], [-14.663, -1.097, 20.32], [-14.501, 0.137, 15.205], [-16.353, 0.035, 19.227], [-16.299, 0.49, 16.765], [-16.589, 2.046, 20.317], [-16.546, 2.803, 16.003], [-7.62, -9.481, 19.291], [-8.266, -9.636, 16.88], [-7.463, -7.451, 20.488], [-6.445, -5.67, 14.379], [-9.135, -6.468, 19.181], [-9.044, -7.138, 16.606], [-9.061, -4.299, 20.177], [-9.032, -4.196, 15.851], [-10.956, -3.258, 19.288], [-11.267, -4.087, 17.026], [-10.939, -1.071, 20.098], [-10.902, -1.22, 15.905], [-12.886, -0.093, 19.238], [-12.684, 0.429, 16.83], [-12.885, 1.84, 20.543], [-12.219, 2.738, 13.349], [-9.186, 0.054, 19.096], [-9.107, 0.108, 16.623], [-9.245, 2.021, 20.232], [-8.992, 1.842, 14.982], [-5.075, -1.666, 13.748], [-0.252, 0.511, 14.035], [-4.04, -4.742, 13.957], [0.694, -2.871, 13.925], [-3.037, -7.836, 13.916], [1.766, -6.062, 13.902], [-2.34, -10.981, 13.812], [3.916, -8.351, 14.866], [0.529, -11.643, 12.675], [-5.112, -10.151, 12.404], [-2.125, -2.196, 12.388], [-7.871, -0.842, 12.51], [-1.129, -5.414, 12.44], [-6.931, -3.92, 12.432], [-0.192, -8.674, 12.444], [-5.904, -7.05, 12.34], [-5.364, 0.0, 11.09], [3.129, -10.839, 11.09], [-4.47, -3.097, 11.09], [0.447, -1.548, 11.09], [-3.576, -6.194, 11.09], [1.341, -4.645, 11.09], [-2.682, -9.29, 11.09], [2.235, -7.742, 11.09], [0.224, -10.065, 9.672], [-5.587, -8.516, 9.672], [-2.458, -0.774, 9.672], [-4.693, -11.613, 9.672], [-1.564, -3.871, 9.672], [-7.375, -2.323, 9.672], [-0.67, -6.968, 9.672], [-6.481, -5.42, 9.672], [-2.235, -10.839, 8.174], [2.682, -9.29, 8.174], [-4.917, -1.548, 8.174], [0.0, 0.0, 8.174], [-4.023, -4.645, 8.174], [0.894, -3.097, 8.174], [-3.129, -7.742, 8.174], [1.788, -6.194, 8.174], [-0.224, -8.516, 7.074], [-6.034, -6.968, 7.074], [0.67, -11.613, 7.074], [-5.14, -10.065, 7.074], [-2.011, -2.323, 7.074], [-7.822, -0.774, 7.074], [-1.118, -5.42, 7.074], [-6.928, -3.871, 7.074]]}}, {"contact_thickness": "8 planes", "contact_strains": [0.0125, -0.0124], "area_A2": 132.89, "weight": 0.5, "values": {"electron_barrier_eV": 1.677, "hole_barrier_eV": 1.597, "work_function_of_slab_underside_eV": 3.763, "vacuum_level_change_on_adding_sheet_eV": 1.475, "rigid_work_of_separation_J_per_m2": 6.629, "spacing_between_outer_planes_A": 1.151}, "largest_force_eV_per_A": 0.048, "structure_from_learned_potential": {"cell_A": [[-10.728, 0.0, 0.0], [3.576, -12.387, 0.0], [0.0, 0.0, 30.688]], "symbols": ["Ga", "Ga", "S", "S", "Ga", "Ga", "S", "S", "Ga", "Ga", "S", "S", "Ga", "Ga", "S", "S", "Ga", "Ga", "S", "S", "Ga", "Ga", "S", "S", "Ga", "Ga", "S", "S", "Ga", "Ga", "S", "S", "Ga", "Ga", "S", "S", "Ga", "Ga", "S", "S", "Ga", "Ga", "S", "S", "Ga", "Ga", "S", "S", "Zr", "Zr", "Zr", "Zr", "Zr", "Zr", "Zr", "Zr", "Zr", "Zr", "Zr", "Zr", "Zr", "Zr", "Zr", "Zr", "Zr", "Zr", "Zr", "Zr", "Zr", "Zr", "Zr", "Zr", "Zr", "Zr", "Zr", "Zr", "Zr", "Zr", "Zr", "Zr", "Zr", "Zr", "Zr", "Zr", "Zr", "Zr", "Zr", "Zr", "Zr", "Zr", "Zr", "Zr", "Zr", "Zr", "Zr", "Zr", "Zr", "Zr", "Zr", "Zr", "Zr", "Zr", "Zr", "Zr", "Zr", "Zr", "Zr", "Zr", "Zr", "Zr", "Zr", "Zr"], "positions_A": [[-11.419, -13.882, 22.381], [-11.978, -14.046, 19.96], [-11.328, -11.789, 23.387], [-10.487, -10.395, 17.161], [-13.051, -10.938, 22.0], [-13.097, -11.688, 19.482], [-12.973, -8.736, 22.952], [-12.922, -8.839, 18.639], [-14.862, -7.732, 22.005], [-15.52, -8.639, 19.826], [-14.864, -5.573, 22.953], [-14.634, -5.915, 18.707], [-7.638, -13.794, 22.488], [-8.043, -13.385, 20.046], [-7.759, -11.695, 23.452], [-7.335, -11.207, 18.78], [-9.554, -10.943, 22.14], [-10.031, -11.821, 19.853], [-9.481, -8.722, 22.918], [-8.903, -7.991, 18.719], [-11.251, -7.651, 21.923], [-11.109, -7.606, 19.47], [-11.35, -5.598, 23.033], [-11.003, -5.293, 18.405], [-13.099, -4.417, 22.019], [-13.035, -4.468, 19.518], [-13.103, -2.529, 23.326], [-13.148, -2.79, 17.841], [-4.199, -13.839, 22.63], [-4.191, -13.509, 20.186], [-4.051, -11.684, 23.503], [-4.526, -11.84, 17.046], [-5.884, -10.739, 22.383], [-5.238, -11.117, 20.025], [-5.881, -8.593, 23.349], [-5.676, -8.469, 17.123], [-7.611, -7.48, 22.237], [-6.94, -7.214, 19.853], [-7.815, -5.549, 23.561], [-7.525, -4.816, 18.406], [-9.454, -4.44, 22.379], [-9.347, -4.164, 19.853], [-9.571, -2.525, 23.688], [-9.748, -2.014, 18.84], [-6.123, -4.462, 22.368], [-6.374, -3.506, 20.105], [-5.951, -2.518, 23.656], [-5.44, -2.305, 16.164], [-3.908, -0.659, 17.596], [0.179, -0.118, 16.601], [-4.124, -4.442, 16.733], [0.754, -3.278, 16.58], [-3.291, -7.614, 16.743], [1.546, -6.433, 16.658], [-2.273, -10.658, 16.731], [2.694, -9.477, 16.772], [0.842, -11.764, 15.157], [-5.121, -10.128, 15.259], [-1.92, -2.411, 15.307], [-7.62, -1.203, 15.344], [-1.184, -5.51, 15.296], [-7.143, -4.214, 15.723], [-0.22, -8.582, 15.266], [-6.137, -6.865, 15.239], [-5.364, 0.0, 13.732], [3.129, -10.839, 13.732], [-4.47, -3.097, 13.732], [0.447, -1.548, 13.732], [-3.576, -6.194, 13.732], [1.341, -4.645, 13.732], [-2.682, -9.29, 13.732], [2.235, -7.742, 13.732], [0.224, -10.065, 12.532], [-5.587, -8.516, 12.532], [-2.458, -0.774, 12.532], [-4.693, -11.613, 12.532], [-1.564, -3.871, 12.532], [-7.375, -2.323, 12.532], [-0.67, -6.968, 12.532], [-6.481, -5.42, 12.532], [-2.235, -10.839, 10.828], [2.682, -9.29, 10.828], [-4.917, -1.548, 10.828], [0.0, 0.0, 10.828], [-4.023, -4.645, 10.828], [0.894, -3.097, 10.828], [-3.129, -7.742, 10.828], [1.788, -6.194, 10.828], [-0.224, -8.516, 9.692], [-6.034, -6.968, 9.692], [0.67, -11.613, 9.692], [-5.14, -10.065, 9.692], [-2.011, -2.323, 9.692], [-7.822, -0.774, 9.692], [-1.118, -5.42, 9.692], [-6.928, -3.871, 9.692], [-2.682, -9.29, 8.042], [2.235, -7.742, 8.042], [-5.364, 0.0, 8.042], [3.129, -10.839, 8.042], [-4.47, -3.097, 8.042], [0.447, -1.548, 8.042], [-3.576, -6.194, 8.042], [1.341, -4.645, 8.042], [-0.67, -6.968, 7.0], [-6.481, -5.42, 7.0], [0.224, -10.065, 7.0], [-5.587, -8.516, 7.0], [-2.458, -0.774, 7.0], [-4.693, -11.613, 7.0], [-1.564, -3.871, 7.0], [-7.375, -2.323, 7.0]]}, "structure_after_dft": {"cell_A": [[-10.728, 0.0, 0.0], [3.576, -12.387, 0.0], [0.0, 0.0, 30.688]], "symbols": ["Ga", "Ga", "S", "S", "Ga", "Ga", "S", "S", "Ga", "Ga", "S", "S", "Ga", "Ga", "S", "S", "Ga", "Ga", "S", "S", "Ga", "Ga", "S", "S", "Ga", "Ga", "S", "S", "Ga", "Ga", "S", "S", "Ga", "Ga", "S", "S", "Ga", "Ga", "S", "S", "Ga", "Ga", "S", "S", "Ga", "Ga", "S", "S", "Zr", "Zr", "Zr", "Zr", "Zr", "Zr", "Zr", "Zr", "Zr", "Zr", "Zr", "Zr", "Zr", "Zr", "Zr", "Zr", "Zr", "Zr", "Zr", "Zr", "Zr", "Zr", "Zr", "Zr", "Zr", "Zr", "Zr", "Zr", "Zr", "Zr", "Zr", "Zr", "Zr", "Zr", "Zr", "Zr", "Zr", "Zr", "Zr", "Zr", "Zr", "Zr", "Zr", "Zr", "Zr", "Zr", "Zr", "Zr", "Zr", "Zr", "Zr", "Zr", "Zr", "Zr", "Zr", "Zr", "Zr", "Zr", "Zr", "Zr", "Zr", "Zr", "Zr", "Zr"], "positions_A": [[-11.691, -14.191, 22.107], [-12.354, -14.317, 19.698], [-11.529, -12.16, 23.3], [-10.49, -10.356, 17.207], [-13.2, -11.172, 21.993], [-13.093, -11.807, 19.417], [-13.135, -9.007, 22.991], [-13.077, -8.879, 18.659], [-15.026, -7.97, 22.091], [-15.338, -8.8, 19.821], [-15.021, -5.786, 22.908], [-14.992, -5.957, 18.746], [-8.025, -13.854, 21.98], [-8.49, -13.19, 19.566], [-7.927, -11.955, 23.334], [-7.4, -11.08, 18.831], [-9.763, -11.002, 22.285], [-10.512, -11.6, 20.008], [-9.748, -8.911, 23.287], [-8.959, -7.863, 18.681], [-11.388, -7.907, 22.002], [-11.172, -7.738, 19.55], [-11.51, -5.786, 22.948], [-11.322, -5.599, 18.317], [-13.258, -4.662, 21.931], [-13.204, -4.624, 19.467], [-13.314, -2.687, 23.05], [-13.101, -2.873, 17.859], [-4.399, -14.08, 22.376], [-4.254, -13.495, 20.032], [-4.195, -12.008, 23.425], [-4.569, -11.831, 17.089], [-6.016, -10.954, 22.39], [-5.324, -11.139, 20.024], [-5.986, -8.868, 23.498], [-5.7, -8.507, 17.12], [-7.834, -8.023, 22.313], [-7.044, -8.088, 20.012], [-7.997, -5.81, 23.122], [-7.907, -4.616, 18.079], [-9.702, -4.674, 22.057], [-9.7, -4.231, 19.6], [-9.916, -2.668, 23.161], [-9.882, -1.951, 18.792], [-6.229, -4.798, 22.022], [-6.018, -4.264, 19.608], [-6.223, -2.88, 23.355], [-5.413, -2.068, 16.123], [-3.725, -0.649, 17.702], [0.092, -0.127, 16.663], [-4.25, -4.325, 16.816], [0.893, -3.193, 16.508], [-3.358, -7.584, 16.726], [1.568, -6.384, 16.555], [-2.272, -10.733, 16.718], [2.647, -9.443, 16.772], [0.79, -11.729, 15.182], [-5.138, -10.143, 15.279], [-1.974, -2.412, 15.305], [-7.72, -1.134, 15.32], [-1.194, -5.459, 15.444], [-7.038, -4.085, 15.615], [-0.24, -8.583, 15.278], [-6.166, -6.905, 15.26], [-5.364, 0.0, 13.8], [3.129, -10.839, 13.8], [-4.47, -3.097, 13.8], [0.447, -1.548, 13.8], [-3.576, -6.194, 13.8], [1.341, -4.645, 13.8], [-2.682, -9.29, 13.8], [2.235, -7.742, 13.8], [0.224, -10.065, 12.577], [-5.587, -8.516, 12.577], [-2.458, -0.774, 12.577], [-4.693, -11.613, 12.577], [-1.564, -3.871, 12.577], [-7.375, -2.323, 12.577], [-0.67, -6.968, 12.577], [-6.481, -5.42, 12.577], [-2.235, -10.839, 10.914], [2.682, -9.29, 10.914], [-4.917, -1.548, 10.914], [0.0, 0.0, 10.914], [-4.023, -4.645, 10.914], [0.894, -3.097, 10.914], [-3.129, -7.742, 10.914], [1.788, -6.194, 10.914], [-0.224, -8.516, 9.801], [-6.034, -6.968, 9.801], [0.67, -11.613, 9.801], [-5.14, -10.065, 9.801], [-2.011, -2.323, 9.801], [-7.822, -0.774, 9.801], [-1.118, -5.42, 9.801], [-6.928, -3.871, 9.801], [-2.682, -9.29, 8.108], [2.235, -7.742, 8.108], [-5.364, 0.0, 8.108], [3.129, -10.839, 8.108], [-4.47, -3.097, 8.108], [0.447, -1.548, 8.108], [-3.576, -6.194, 8.108], [1.341, -4.645, 8.108], [-0.67, -6.968, 7.135], [-6.481, -5.42, 7.135], [0.224, -10.065, 7.135], [-5.587, -8.516, 7.135], [-2.458, -0.774, 7.135], [-4.693, -11.613, 7.135], [-1.564, -3.871, 7.135], [-7.375, -2.323, 7.135]]}}], "notes_on_the_results": {"notes": ["in the first cell, the contact's top atoms have rearranged, by up to 1.63 Å over the learned potential's relaxation and DFT's, while the slab's underside was held flat, so the barriers and the step in the vacuum level include any change that this makes in the contact", "in the first cell, the atoms of the sheet's lowest plane lie from −0.67 to 2.04 Å over the contact's top plane, and the barriers are means over places that differ by up to 1.03 eV", "in the second cell, the contact's top atoms have rearranged, by up to 1.64 Å over the learned potential's relaxation and DFT's, while the slab's underside was held flat, so the barriers and the step in the vacuum level include any change that this makes in the contact", "in the second cell, the atoms of the sheet's lowest plane lie from −0.69 to 2.02 Å over the contact's top plane, and the barriers are means over places that differ by up to 1.00 eV", "a bond in the sheet has changed by over 10%, so the barriers only say where the free sheet's edges would lie"]}, "run_times": ["starting structure from the learned potential PET-MAD, 2 runs (96 to 112 atoms): 129 to 146 s each on 16 vCPUs (AMD EPYC).", "r²SCAN+rVV10 relaxation in our DFT code, 2 runs (96 to 112 atoms): 2,594 to 2,828 s each on 60 vCPUs (AMD EPYC, Intel Xeon).", "r²SCAN+rVV10 single point in our DFT code, 2 runs (96 to 112 atoms): 205 to 228 s each on 60 vCPUs (Intel Xeon).", "r²SCAN+rVV10 single points on the whole and its two parts in our DFT code, 2 runs (96 to 112 atoms): 314 to 319 s each on 60 vCPUs (Intel Xeon)."]}